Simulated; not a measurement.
{"formula": "LaSb5O12", "space_group": "R-3m", "property": "lattice thermal conductivity", "of": {"temperature_K": 300}, "method": {"name": "the phonons' Boltzmann equation with three-phonon, four-phonon and isotope scattering, and wave-like tunnelling between branches, on forces from r²SCAN", "program": "The DFT code, phono3py 4.13 and FourPhonon 1.3, with our own scripts for the force constants", "known_error": "In our test of r²SCAN near 300 K on 44 crystals that are bonded in three dimensions, it lay typically 13% above single crystals' measured values and 50% above polycrystals', and one in ten was off by a factor of 2."}, "notes": ["The conductivity is a mean over directions, for the perfect lattice as it is at 0 K, whether or not that survives to this temperature.", "The force constants were fitted to the forces in 78 randomly displaced supercells, with Born charges found by perturbation theory with r²SCAN.", "The strongest bonds set the cubic forces' share, which says little of a loosely held atom.", "The carriers' medians are weighted by the heat that each mode carries, and that of the free path needn't be the product of the other two. These medians follow whichever modes still carry the heat, so more scattering can raise them.", "Branches are counted from the lowest at each wavevector.", "The phonons' mesh has 441 wavevectors, and a listed mode's share of the heat is that of all its equivalent wavevectors together. The modes nearest Γ also stand for the longer waves that the mesh misses, so their shares, and those of the lowest frequencies, depend on the mesh.", "Tunnelling between branches is in the conductivity, and is left out of the shares of the heat and of the medians.", "The grains' walls are taken to scatter every phonon. The values by axis within one grain have the bulk crystal's tunnelling.", "An element's sites are numbered in the order in which the structure lists them.", "Wavevectors q are in the reciprocal axes of the conventional cell.", "The values leave out spin–orbit coupling.", "The remaining notes are on the crystal's structure and ground state.", "The gap in r²SCAN is typically 20 to 30% too narrow, by our tests."], "values": {"conductivity_W_per_m_K": 5.3, "conductivity_by_axis_W_per_m_K": {"a": 6.1, "b": 6.1, "c": 3.6}, "isotopically_pure_conductivity_W_per_m_K": 5.3, "conductivity_in_100_nm_grains_W_per_m_K": 3.3, "conductivity_by_axis_within_one_100_nm_grain_W_per_m_K": {"a": 3.9, "b": 3.9, "c": 2.2}, "frequency_below_which_heat_is_carried_in_100_nm_grains_cm-1": {"50%": 64, "90%": 301}, "percent_of_heat_by_the_lowest_three_branches_in_100_nm_grains": 69, "lattice_thermal_diffusivity_mm2_per_s": 2.4, "isochoric_heat_capacity_MJ_per_m3_K": 2.22, "heat_carriers": {"median_free_path_nm": 44, "median_speed_km_per_s": 2.8, "median_lifetime_ps": 17, "percent_of_heat_capacity_that_carries_half_the_heat": 0.74}, "frequency_below_which_heat_is_carried_cm-1": {"50%": 51, "90%": 200}, "percent_of_heat_by_frequency_cm-1": {"0 to 50": 43, "50 to 100": 41, "100 to 150": 4, "150 to 200": 2, "200 to 250": 2, "250 to 300": 2, "300 to 350": 1, "350 to 400": 1, "over 400": 4}, "percent_of_heat_by_branch": {"1": 22, "2": 33, "3": 26, "4": 2, "5": 1, "6": 1, "7 to 54": 15}, "modes_that_carry_the_most_heat": [{"branch": 3, "at": "q = (1/7, 0, 0)", "equivalent_wavevectors": 6, "frequency_cm-1": 45, "speed_km_per_s": 5.6, "lifetime_ps": 32, "percent_of_heat": 8.3}, {"branch": 2, "at": "q = (1/7, 0, 0)", "equivalent_wavevectors": 6, "frequency_cm-1": 26, "speed_km_per_s": 3.1, "lifetime_ps": 70, "percent_of_heat": 5.3}, {"branch": 3, "at": "q = (0, 1/7, 1/3)", "equivalent_wavevectors": 6, "frequency_cm-1": 51, "speed_km_per_s": 4.9, "lifetime_ps": 27, "percent_of_heat": 4.4}, {"branch": 1, "at": "q = (1/7, 0, 0)", "equivalent_wavevectors": 6, "frequency_cm-1": 21, "speed_km_per_s": 2.7, "lifetime_ps": 64, "percent_of_heat": 3.8}, {"branch": 2, "at": "q = (1/7, 0, 1/3)", "equivalent_wavevectors": 6, "frequency_cm-1": 31, "speed_km_per_s": 2.8, "lifetime_ps": 67, "percent_of_heat": 3.5}, {"branch": 1, "at": "q = (1/7, 0, 1/3)", "equivalent_wavevectors": 6, "frequency_cm-1": 30, "speed_km_per_s": 2.9, "lifetime_ps": 54, "percent_of_heat": 3.0}, {"branch": 3, "at": "q = (1/7, 0, 1/3)", "equivalent_wavevectors": 6, "frequency_cm-1": 51, "speed_km_per_s": 4.9, "lifetime_ps": 18, "percent_of_heat": 2.9}, {"branch": 3, "at": "q = (0, 0, 1/3)", "equivalent_wavevectors": 2, "frequency_cm-1": 30, "speed_km_per_s": 4.3, "lifetime_ps": 56, "percent_of_heat": 2.7}], "heat_capacity_weighted_anharmonic_linewidth_percent_of_frequency": 1.5, "cubic_forces_at_classical_thermal_displacements_percent_of_harmonic": 15, "four_phonon_percent_of_heat_carrying_phonons_scattering": 3, "tunnelling_percent_of_conductivity": 5}, "structure": {"cell": {"a": 7.306, "c": 16.551}, "sites": [["La", "3a", 0, 0, 0], ["Sb", "6c", 0, 0, 0.3476], ["Sb", "9d", 0.5, 0, 0.5], ["O", "18h", 0.1247, 0.8753, 0.1338], ["O", "18h", 0.1316, 0.8684, 0.7167]], "relaxed_in": "r²SCAN", "starting_structure": "a measured one from the Crystallography Open Database"}, "ground_state": {"method": "r²SCAN", "program": "dft", "energy_above_hull_meV_per_atom": 0, "magnetic_order": "none"}, "notes_on_the_results": {"notes": ["The conductivity would be 3% higher without four-phonon scattering, and 1% higher in the relaxation-time approximation.", "Our own correction for the longest sound waves, which phono3py's mesh samples poorly, gives 15% of the conductivity.", "Tunnelling isn't calculated again for the mean values without four-phonon scattering, with one isotope of each element and in grains, but is held at 0.29 W/(m K).", "By the fitted force constants, the lowest optical mode at Γ is 95 cm⁻¹, moving the atoms mostly perpendicular to c, with 67% of its kinetic energy on La and 29% on Sb (23% on Sb2); and the lowest mode of the waves that double the cell, at q = (1/2, 0, 1/2), is 46 cm⁻¹, moving the atoms mostly perpendicular to c, with 46% of its kinetic energy on Sb (38% on Sb2), 29% on O (16% on O2 and 13% on O1) and 25% on La.", "A separate calculation of its harmonic spectrum, by frozen waves, found no imaginary mode at its own wavevectors."]}, "run_times": {"this_property": ["Drawing of randomly displaced supercells: 2 s on 4 vCPUs (AMD EPYC).", "r²SCAN single point, 44 runs: from 8 s (72 atoms, 4 k-points) to 22 s (90 atoms, 6 k-points) on 16 vCPUs (AMD EPYC), summing to 10 min.", "r²SCAN single point, 38 runs: from 15 s (54 atoms, 4 k-points) to 29 s (90 atoms, 2 k-points) on 4 vCPUs (AMD EPYC), summing to 13 min.", "r²SCAN DFPT permittivity and Born charges with their ground state (18 atoms, 50 k-points, further k-points of its own for the field's response): 13 s on 16 vCPUs (AMD EPYC).", "phono3py and FourPhonon, phonon Boltzmann transport with three-phonon scattering and randomly sampled four-phonon processes, after a fit of force constants to given forces (18 atoms, 441 three-phonon q-points): 3.5 min on 16 vCPUs (AMD EPYC).", "Together these used 4.6 vCPU-hours."]}}